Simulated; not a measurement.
{"material": "amorphous SiO₂/largely crystalline HfO₂ with an oxide layer of 50% Ac and 50% Zr", "family": "dipole layers between amorphous silica and largely crystalline hafnia", "design": {"dopant": "Zr", "codopant": "Ac", "share": 50}, "added_cations_1e14_per_cm2": {"Ac": 3.63, "Zr": 3.63}, "method": "Learned potentials made this structure. NEP89 quenched the two films, and PET-MAD relaxed them, and then, with every mass set to 25 u, melted the middle of the stack at 5000 K, held it at 3200 K for 4.5 ps, cooled it to 1400 K in 9 ps and then to 100 K, and relaxed it. r²SCAN at 500 eV (PAW, Γ point, dipole correction) then relaxed it for up to 12 steps, towards 0.12 eV/Å. Atoms tagged 0 stayed where the potentials put them, and those tagged 2 moved as one body. The undoped stacks' and crystalline oxides' values were calculated beforehand in the DFT code, with the same PAW files. A threshold shift is the vacuum step of a blank, which is the same stack with a layer of HfO₂, less this stack's.", "check_against_measurements": "This method missed its check: for six elements, differences between mean shifts were 0.32 V off, where 0.25 was allowed and predicting no change gives 0.44. That supports a large change's direction, and not its size. The other quantities are unchecked. No measured shift was compared for Ac. No measured shift was compared for Zr.", "limits": "There is no silicon channel, gate metal or fixed charge, and the layer was put at the interface by hand. The potentials have no explicit long-range electrostatics. PET-MAD's energies favour large dipoles more than r²SCAN's do, so it probably exaggerates differences between layers. The slab's free faces can set its gap. The melt's height is fixed by an assumed volume for each oxide, which the added thickness mostly repeats.", "note": "This is one small glass. Its step scatters from glass to glass by 0.6 to 1.2 V, depending on the layer, so only the mean of many is a prediction. A state's shares are as the DFT code divides it among the atoms, and another division would give other shares.", "zero_of_the_shifts": "The blank only adds HfO₂ to HfO₂, which should shift nothing, yet its vacuum step lies 0.26 ± 0.05 V from that of the stack with no layer, for an unknown cause. So the zero of these shifts is unsure by about that much, and those from the blank were mostly more negative than the measured ones.", "threshold_shift_of_all_cells_V": {"mean": -0.488, "standard_error": 0.071, "cells": 126, "mean_from_the_stack_with_no_layer": -0.225}, "r2SCAN": {"vacuum_step_hafnia_less_silica_eV": -1.541, "slab_gap_eV": 3.939, "highest_filled_state_shares": {"O": 0.94, "Si": 0.01, "Hf": 0.04, "Zr": 0.0, "Ac": 0.02}, "lowest_empty_state_shares": {"O": 0.4, "Si": 0.0, "Hf": 0.59, "Zr": 0.01, "Ac": 0.0}, "threshold_shift_V": 0.534, "largest_force_left_eV_per_angstrom": 1.447, "dopants": {"Ac": {"effective_coordination_number": 6.55, "oxygen_bond_angstrom": 2.598, "share_of_its_oxygens_on_Si": 0.35, "share_of_its_oxygens_on_Hf": 0.45}, "Zr": {"effective_coordination_number": 4.72, "oxygen_bond_angstrom": 2.054, "share_of_its_oxygens_on_Si": 0.39, "share_of_its_oxygens_on_Hf": 0.39}}, "Si_O_Si_bridges": 43, "oxygens_on_one_Si": 10, "O_O_bonds": 0}, "structure_from_the_learned_potentials": {"cell_angstrom": [10.5, 10.5, 29.0], "elements": "O Si O Si O O O O O O Si O Si O O O O Si O Si O O O Si O O Si O O O O Si Si Si O O Si O Si O O O O O O O Si Si Si O Si O Si Si O Si O O O O Si O Si Si O O O O O O Si O O Hf O O Hf Hf Hf Hf O Hf O O Hf O Hf Hf Hf Hf O Hf O O O Hf O O Hf Hf O O O O O O O O O O O Hf Hf O O O O O Hf O Hf Hf O Hf Hf O O O Hf O O O O O O O Hf O O O O O O O Zr Zr O O O O Ac O Ac O Ac O O O Zr O Ac Zr O O O O", "tags": "0111001110100100101001000110011000001110001100011101000001111011111110112112122221121222211112211221122221221212112122212112111222211211111212111111111111111111111111", "positions_angstrom": [[3.092, 1.121, 7.373], [0.286, 8.722, 11.373], [5.171, 6.083, 9.811], [5.724, 9.367, 10.53], [2.183, 6.984, 5.581], [3.866, 6.94, 7.622], [1.875, 2.218, 9.362], [10.25, 7.866, 10.089], [2.632, 0.77, 11.43], [9.058, 6.115, 8.291], [2.714, 9.876, 10.53], [5.565, 9.463, 7.214], [1.804, 0.98, 8.338], [0.3, 5.289, 10.025], [3.583, 2.873, 5.559], [0.832, 9.074, 6.22], [8.895, 1.4, 10.179], [8.568, 6.41, 6.78], [1.861, 10.11, 9.183], [7.041, 9.083, 7.776], [3.903, 4.361, 7.856], [10.475, 7.946, 12.789], [1.005, 6.893, 7.893], [4.42, 4.039, 6.341], [9.868, 6.897, 5.891], [6.97, 5.779, 11.803], [8.705, 0.478, 14.429], [9.535, 0.22, 5.212], [8.294, 2.97, 7.841], [9.85, 2.521, 12.429], [4.168, 9.404, 10.048], [8.001, 0.454, 5.745], [0.483, 0.132, 5.947], [3.167, 1.306, 5.768], [6.786, 10.088, 5.007], [8.024, 4.979, 6.158], [1.679, 5.042, 10.843], [6.478, 2.753, 12.099], [5.782, 1.91, 10.897], [7.524, 7.674, 7.022], [7.779, 2.079, 5.566], [0.487, 0.898, 7.393], [6.848, 9.102, 9.378], [10.429, 5.714, 14.191], [7.997, 10.326, 7.274], [5.934, 3.531, 6.548], [3.774, 6.914, 5.978], [8.097, 2.622, 9.405], [2.712, 2.27, 10.751], [1.934, 8.751, 11.38], [7.532, 3.424, 6.49], [4.532, 6.14, 12.581], [3.947, 5.738, 8.729], [5.308, 9.598, 5.617], [4.627, 8.132, 5.266], [0.841, 7.464, 6.369], [4.285, 0.281, 5.2], [6.529, 2.178, 9.495], [10.321, 0.348, 14.582], [10.346, 10.275, 11.47], [9.387, 1.102, 11.714], [4.343, 5.45, 5.514], [10.406, 6.557, 9.082], [5.567, 6.484, 11.387], [8.407, 3.914, 10.291], [1.601, 5.908, 12.182], [2.018, 3.554, 11.456], [2.754, 5.58, 9.796], [4.294, 2.506, 10.65], [1.712, 0.873, 5.135], [0.904, 6.701, 13.386], [5.879, 0.32, 11.242], [3.709, 3.057, 21.987], [6.523, 8.221, 18.684], [2.466, 4.501, 16.254], [8.909, 8.303, 23.941], [1.309, 8.466, 18.411], [10.206, 3.052, 23.569], [2.295, 8.304, 22.468], [4.958, 3.052, 23.571], [6.43, 10.052, 22.179], [6.53, 1.281, 18.518], [2.288, 6.578, 18.372], [8.958, 6.551, 21.983], [9.13, 10.083, 19.847], [8.909, 1.305, 23.941], [10.206, 6.552, 23.569], [10.207, 10.051, 23.57], [7.543, 1.302, 22.465], [1.311, 4.694, 18.156], [2.55, 8.367, 20.27], [3.959, 3.126, 19.893], [2.573, 10.117, 18.246], [8.958, 10.051, 21.984], [3.66, 8.305, 23.944], [6.532, 4.854, 18.621], [2.447, 1.616, 15.601], [3.66, 4.809, 23.945], [2.294, 4.805, 22.469], [3.815, 6.519, 19.84], [5.1, 4.791, 20.153], [0.85, 4.802, 23.991], [3.66, 1.306, 23.944], [8.909, 4.804, 23.942], [1.181, 6.554, 22.18], [10.352, 5.286, 16.997], [8.96, 3.053, 21.983], [6.103, 8.302, 23.989], [10.299, 8.104, 19.682], [6.431, 3.052, 22.18], [2.575, 1.267, 20.355], [4.957, 10.052, 23.57], [1.238, 1.282, 18.819], [7.832, 8.336, 20.348], [6.102, 1.302, 23.992], [10.368, 4.872, 19.752], [1.18, 3.053, 22.182], [1.181, 10.054, 22.181], [7.544, 4.802, 22.466], [7.738, 10.065, 18.369], [2.293, 1.304, 22.47], [9.189, 6.473, 19.98], [0.652, 8.261, 16.556], [7.543, 8.303, 22.466], [3.932, 10.004, 19.828], [2.569, 4.738, 20.21], [5.256, 6.502, 18.341], [3.709, 10.054, 21.986], [4.957, 6.552, 23.569], [6.43, 6.552, 22.179], [3.709, 6.555, 21.985], [7.829, 4.75, 20.292], [7.947, 6.6, 18.434], [0.851, 8.303, 23.993], [7.818, 1.305, 20.264], [5.286, 9.899, 18.086], [9.199, 3.05, 19.78], [5.066, 1.301, 19.893], [0.106, 2.849, 18.181], [0.851, 1.302, 23.993], [2.105, 7.331, 14.268], [6.102, 4.801, 23.991], [5.047, 8.298, 20.098], [8.473, 1.911, 15.226], [3.662, 2.936, 16.404], [7.893, 4.112, 12.181], [6.04, 1.38, 16.438], [5.845, 8.107, 11.52], [4.347, 9.008, 15.125], [7.074, 4.988, 16.622], [8.964, 6.808, 16.001], [8.109, 4.24, 14.245], [4.226, 6.379, 14.811], [7.745, 9.831, 15.026], [0.067, 3.215, 14.732], [8.323, 0.543, 12.828], [5.016, 3.778, 15.123], [6.664, 8.027, 16.615], [6.923, 3.3, 15.648], [7.735, 2.985, 18.301], [1.849, 9.733, 15.038], [5.937, 9.759, 15.996], [2.635, 2.87, 18.305], [5.172, 3.265, 18.077], [10.322, 1.359, 20.251], [0.048, 10.215, 18.368]]}, "structure_after_r2SCAN": {"cell_angstrom": [10.5, 10.5, 29.0], "elements": "O Si O Si O O O O O O Si O Si O O O O Si O Si O O O Si O O Si O O O O Si Si Si O O Si O Si O O O O O O O Si Si Si O Si O Si Si O Si O O O O Si O Si Si O O O O O O Si O O Hf O O Hf Hf Hf Hf O Hf O O Hf O Hf Hf Hf Hf O Hf O O O Hf O O Hf Hf O O O O O O O O O O O Hf Hf O O O O O Hf O Hf Hf O Hf Hf O O O Hf O O O O O O O Hf O O O O O O O Zr Zr O O O O Ac O Ac O Ac O O O Zr O Ac Zr O O O O", "tags": "0111001110100100101001000110011000001110001100011101000001111011111110112112122221121222211112211221122221221212112122212112111222211211111212111111111111111111111111", "positions_angstrom": [[3.092, 1.121, 7.373], [0.26, 8.613, 11.296], [5.191, 6.066, 9.776], [5.67, 9.359, 10.534], [2.183, 6.984, 5.581], [3.866, 6.94, 7.622], [1.858, 2.214, 9.356], [10.233, 7.788, 10.023], [2.625, 0.735, 11.395], [9.058, 6.115, 8.291], [2.686, 9.833, 10.519], [5.565, 9.463, 7.214], [1.804, 0.98, 8.338], [0.291, 5.189, 9.941], [3.583, 2.873, 5.559], [0.832, 9.074, 6.22], [8.898, 1.22, 9.935], [8.568, 6.41, 6.78], [1.841, 10.098, 9.169], [7.041, 9.083, 7.776], [3.903, 4.361, 7.856], [10.342, 7.799, 12.667], [1.005, 6.893, 7.893], [4.42, 4.039, 6.341], [9.868, 6.897, 5.891], [7.047, 5.798, 11.757], [7.973, -0.085, 13.919], [9.535, 0.22, 5.212], [8.294, 2.97, 7.841], [9.489, 2.208, 12.326], [4.119, 9.312, 10.024], [8.001, 0.454, 5.745], [0.483, 0.132, 5.947], [3.167, 1.306, 5.768], [6.786, 10.088, 5.007], [8.024, 4.979, 6.158], [1.664, 4.973, 10.775], [6.366, 2.78, 12.207], [5.705, 1.934, 10.96], [7.524, 7.674, 7.022], [7.779, 2.079, 5.566], [0.487, 0.898, 7.393], [6.818, 9.15, 9.378], [9.678, 5.241, 13.219], [7.997, 10.326, 7.274], [5.934, 3.531, 6.548], [3.774, 6.914, 5.978], [8.067, 2.504, 9.356], [2.675, 2.246, 10.761], [1.897, 8.708, 11.385], [7.532, 3.424, 6.49], [4.582, 5.992, 12.503], [3.947, 5.738, 8.729], [5.308, 9.598, 5.617], [4.627, 8.132, 5.266], [0.841, 7.464, 6.369], [4.285, 0.281, 5.2], [6.499, 2.138, 9.566], [9.492, -0.118, 14.44], [10.339, 10.165, 11.418], [9.192, 0.841, 11.498], [4.343, 5.45, 5.514], [10.421, 6.489, 9.046], [5.6, 6.453, 11.357], [8.404, 3.766, 10.265], [1.609, 5.941, 12.047], [1.941, 3.513, 11.454], [2.748, 5.549, 9.769], [4.24, 2.559, 10.653], [1.712, 0.873, 5.135], [0.435, 6.29, 13.158], [5.676, 0.331, 11.258], [2.644, 2.424, 21.239], [5.452, 7.611, 17.882], [1.598, 3.841, 15.75], [7.845, 7.671, 23.194], [0.182, 7.81, 17.727], [9.142, 2.419, 22.822], [1.23, 7.672, 21.721], [3.894, 2.42, 22.824], [5.365, 9.42, 21.432], [5.476, 0.726, 17.787], [1.282, 5.992, 17.684], [7.894, 5.919, 21.236], [8.041, 9.459, 19.09], [7.844, 0.673, 23.194], [9.142, 5.919, 22.822], [9.143, 9.419, 22.823], [6.479, 0.67, 21.718], [0.408, 4.12, 17.536], [1.499, 7.755, 19.562], [2.931, 2.488, 19.192], [1.511, 9.434, 17.459], [7.894, 9.419, 21.236], [2.596, 7.673, 23.197], [5.484, 4.211, 17.825], [1.506, 1.034, 15.134], [2.595, 4.176, 23.198], [1.229, 4.173, 21.722], [2.792, 5.925, 19.107], [4.047, 4.204, 19.369], [-0.214, 4.17, 23.244], [2.595, 0.673, 23.196], [7.845, 4.172, 23.195], [0.117, 5.922, 21.433], [9.479, 4.706, 16.348], [7.895, 2.42, 21.236], [5.038, 7.669, 23.242], [9.209, 7.467, 19.033], [5.367, 2.419, 21.433], [1.515, 0.576, 19.629], [3.893, 9.419, 22.823], [0.196, 0.643, 18.094], [6.73, 7.71, 19.567], [5.038, 0.67, 23.245], [9.308, 4.247, 19.038], [0.116, 2.42, 21.435], [0.116, 9.422, 21.434], [6.48, 4.17, 21.718], [6.7, 9.461, 17.551], [1.229, 0.671, 21.722], [8.094, 5.827, 19.218], [-0.606, 7.587, 15.98], [6.479, 7.67, 21.719], [2.878, 9.383, 19.057], [1.516, 4.132, 19.507], [4.174, 5.9, 17.53], [2.644, 9.421, 21.238], [3.893, 5.919, 22.822], [5.365, 5.92, 21.431], [2.645, 5.923, 21.238], [6.76, 4.145, 19.564], [6.872, 5.933, 17.635], [-0.213, 7.67, 23.246], [6.745, 0.668, 19.511], [4.264, 9.343, 17.354], [8.171, 2.452, 19.039], [4.016, 0.666, 19.195], [-0.908, 2.215, 17.415], [-0.213, 0.669, 23.246], [1.341, 6.616, 14.46], [5.038, 4.169, 23.244], [3.996, 7.677, 19.318], [7.475, 1.318, 14.59], [2.844, 2.298, 15.742], [8.044, 4.159, 12.13], [5.015, 0.893, 15.679], [5.833, 8.084, 11.499], [3.529, 8.688, 14.368], [5.67, 4.319, 15.784], [7.959, 6.18, 15.232], [7.643, 3.906, 14.148], [3.667, 5.85, 14.647], [6.935, 9.233, 14.281], [-0.71, 2.503, 14.756], [8.006, 0.062, 12.287], [3.962, 3.045, 14.226], [5.569, 7.41, 15.802], [5.968, 2.731, 14.525], [6.73, 2.426, 17.604], [1.08, 9.175, 14.622], [5.111, 9.29, 15.222], [1.621, 2.218, 17.672], [4.16, 2.56, 17.458], [9.256, 0.757, 19.51], [-0.998, 9.582, 17.713]]}, "run_times": ["melt and quench of 2 cells with the learned potential PET-MAD, 64 runs (166 atoms): 3,029 to 5,940 s each on 4 vCPUs (AMD EPYC, Intel Xeon).", "r²SCAN relaxation, 128 runs (166 atoms): 300 to 3,095 s each on 16 vCPUs (AMD EPYC, Intel Xeon).", "HSE06 single point, 4 runs (166 atoms): 790 to 1,558 s each on 16 vCPUs (AMD EPYC, Intel Xeon)."]}